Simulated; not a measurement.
{"formula": "HgZnTe2", "space_group": "P-4m2", "property": "point defect", "of": {"defect": "Zn on Hg's site"}, "method": {"name": "DD-RSH-CAM supercell at one k-point, with the atoms held where r²SCAN+rVV10 left them after a search in PBEsol, and corrected for its size", "program": "VASP 6.6.1, with our DFT code for the band gap and the permittivities, and pydefect 0.10.1 for the correction"}, "notes": ["An electron that might trap itself beside it wasn't sought. Only the nearest neighbours are listed, so longer bonds may be left out.", "The remaining notes are on the crystal's structure and ground state.", "The ground state's two gaps alone don't show whether spin–orbit coupling has inverted the bands.", "Without spin–orbit coupling, a narrow gap in r²SCAN+rVV10 of a compound of Sb, Te, Hg or Tl can be too wide as well as too narrow.", "With spin–orbit coupling a gap in r²SCAN+rVV10 is usually too narrow, unless the bands are inverted, so it needn't be nearer the real one than the gap without."], "caution": "Some of these results are doubtful; see the notes after them.", "values": {"host_band_gap_eV": 1.26, "stable_charges": [0], "transition_levels": []}, "structure": {"cell": {"a": 4.439, "c": 6.341}, "sites": [["Hg", "1a", 0, 0, 0], ["Zn", "1c", 0.5, 0.5, 0.5], ["Te", "2g", 0, 0.5, 0.2717]], "relaxed_in": "r²SCAN+rVV10", "starting_structure": "a calculated one from the Materials Project"}, "ground_state": {"method": "r²SCAN+rVV10", "program": "our DFT code", "energy_above_hull_meV_per_atom": 11, "magnetic_order": "none"}, "notes_on_the_results": {"notes": ["Charges from +2 to −2 were calculated, in a supercell of 48 atoms whose images lie 11.8 Å apart. There, at one mean-value k-point, away from Γ, VASP relaxed 15 defect structures with PBEsol, and then, with r²SCAN+rVV10, the best at each charge that the defect held. A relaxation stops, often at its first step in the second functional, once it is predicted to gain under 4 meV more in the first or 8 meV in the second, and that gain is counted. One that runs out of steps may have up to 50 meV left. The size correction (after Kumagai and Oba) uses a static permittivity of 14.2 to 17.1 by axis. Across a direct gap of only 0.54 eV that permittivity may be too large, and so the correction too small.", "VASP then ran DD-RSH-CAM on one of the defect's structures and on the perfect cell, with the atoms held. Those are the states that were stable in r²SCAN or might become so, and the hybrid hasn't tested any other charge. The valence-band top is the perfect cell's highest level, moved by r²SCAN's step from its k-point to the true top, and the gap of 1.3 eV is DD-RSH-CAM's by our DFT code. These values leave out spin–orbit coupling, which narrows the ground state's gap by 0.25 eV. DD-RSH-CAM's share of exact exchange falls from 100% at short range to 10% at long range, which is the inverse of the crystal's electronic permittivity, and is half way between at 0.4 Å.", "The defect is neutral at every Fermi level, with no level found in the gap. No positive state was found to be stable in the gap. No negative state was found to be stable in the gap.", "Counting from the valence-band top, the study from r²SCAN+rVV10's energies, in HSE06's gap of 1.0 eV, has no level in the gap.", "At a charge of 0, it has 4 Te at 2.66 Å, where Hg had 4 Te at 2.81 Å.", "The remaining notes are on the crystal's structure and ground state.", "Another structure of this formula, one built by analogy in space group I-42d, lies 8 meV per atom below the crystal."], "on_the_method": {"known_error": "This sort of defect wasn't checked systematically, but donors' levels deeper than 0.1 eV were 0.4 eV from measured ones on average, and anion vacancies' 0.2 eV."}}, "run_times": {"this_property": ["Our DFT code, r²SCAN DFPT permittivity and Born charges with their ground state (4 atoms, 294 k-points, further k-points of its own for the field's response): 58 s on 4 vCPUs (AMD EPYC).", "Our DFT code, RPA@r²SCAN dielectric matrix at one q-point with its ground state (4 atoms, 4 k-points, 1,122 empty bands, 150 eV screening cutoff): 12 s on 16 vCPUs (Intel Xeon).", "Our DFT code, DD-RSH-CAM single point (4 atoms, 108 k-points): 34 s on 16 vCPUs (Intel Xeon).", "Our DFT code, r²SCAN single point, 2 runs (4 atoms): 7 s (72 k-points) and 8 s (294 k-points) on 4 vCPUs (AMD EPYC).", "Our DFT code, r²SCAN single point with band energies, 2 runs (4 atoms, 245 k-points): 7 s (bands at 3 k-points) and 15 s (bands at 100 k-points) on 4 vCPUs (AMD EPYC).", "Our DFT code, HSE06 single point (4 atoms, 108 k-points): 26 s on 16 vCPUs (Intel Xeon).", "Our DFT code, r²SCAN single point with band energies (4 atoms, 245 k-points, bands at 4 k-points): 8 s on 4 vCPUs (Intel Xeon).", "Our DFT code, r²SCAN DFPT Γ-point phonons, permittivity and Born charges with their ground state (4 atoms, 294 k-points, further k-points of its own for the field's response): 88 s on 16 vCPUs (Intel Xeon).", "pydefect, finite-size charge corrections, 13 runs: 3 to 4 s each on 4 vCPUs (Intel Xeon), summing to 46 s.", "Its runs, timed or not, include those on the perfect crystal, and the semilocal search for the defect's structures."]}}